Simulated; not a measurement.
{"formula": "U2O2Te", "space_group": "I4/mmm", "property": "a calculation that gave no result", "of": {"calculation": "the electrons' response", "settings": {"functional": "hse06"}}, "method": {"name": "the electrons' response in HSE06, for the crystal as relaxed in r²SCAN", "program": "dft"}, "notes": ["The remaining notes are on the crystal's structure and ground state.", "A partly filled 5f shell has several states in r²SCAN, and a calculation can end in one that is up to 0.1 eV per atom above the lowest, with another gap and another ranking of the magnetic orders. In our tests, r²SCAN's volumes for metals with moments on uranium ran from 4% too small to 7% too large.", "Spin–orbit coupling, which is left out, splits the 5f bands of uranium, and DFT can miss strong correlation in them, so the real states at the Fermi level may be quite different.", "Without a U, r²SCAN can turn an insulating oxide or halide with moments into a metal.", "r²SCAN can give a metal moments that are too large, or that the real one lacks, and can choose the wrong order."], "caution": "The crystal's structure or ground state is in some doubt; see the notes after the results.", "structure": {"cell": {"a": 3.995, "c": 12.836}, "sites": [["U", "4e", 0, 0, 0.3471], ["O", "4d", 0, 0.5, 0.25], ["Te", "2a", 0, 0, 0]], "relaxed_in": "r²SCAN", "starting_structure": "a calculated one from the Materials Project"}, "ground_state": {"method": "r²SCAN", "program": "dft", "energy_above_hull_meV_per_atom": 0, "magnetic_order": "ferromagnetic", "kind_of_order_is_decided_in_this_method": false}, "notes_on_the_results": {"notes": ["The hybrid's run starts from a semilocal one with whole bands filled, and that did not reach self-consistency, as can happen where it has no gap.", "The remaining notes are on the crystal's structure and ground state.", "The ground state's moments on uranium are the spins alone, without the orbital moments that spin–orbit coupling brings. The real moments on uranium, and their order, may be quite different, and in many such metals they vanish.", "The magnetic order is undecided, since the lowest states are too close to rank with confidence."]}, "run_times": {"this_calculation": ["HSE06 single point (5 atoms, 90 k-points, spin-polarised): 26 min on 16 vCPUs (AMD EPYC).", "HSE06 DFPT permittivity and Born charges with their ground state, with its SCF unconverged, 2 runs (5 atoms, 90 k-points, spin-polarised): 43 to 64 s each on 16 vCPUs (AMD EPYC).", "Together these used 7.4 vCPU-hours."]}}